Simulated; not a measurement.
{"formula": "Sr3CaCu4O8", "space_group": "Pmmm", "property": "magnetic ordering temperature, exchange couplings and magnons", "method": {"name": "r²SCAN linear response, with a classical Monte Carlo", "program": "The DFT code and UppASD 6.0.2", "known_error": "On insulators it came within a fifth of the measured ordering temperature for 10 of 16 in our first test, but within a quarter for only 3 of 11 in a second, where it gave 0.5 to 5 times the measured one."}, "notes": ["These values belong to the calculated collinear order, which may well not be the real one, and another order would have others.", "The spins are turned slightly, with all the electrons free to relax, and the energy is mapped on E = −Σ J e·e over pairs of unit vectors, so a positive J favours parallel spins.", "The response is on a k-mesh of 297 points, with 332 empty bands and a smearing of 0.1 eV.", "The response leaves out the U with which the crystal was relaxed.", "The Curie–Weiss temperature is much rougher than an ordering temperature, and can have the wrong sign where couplings compete.", "An element's sites are numbered as they come in the structure.", "The remaining notes are on the crystal's structure and ground state.", "In our tests on ten oxides and oxychlorides of divalent Cu, the gap in r²SCAN with a U missed measured ones by 0.4 eV on average, and was from 1.0 too narrow to 0.4 too wide.", "r²SCAN+U can choose the wrong magnetic order, or give one to a crystal that really has none."], "caution": "Some of these results are doubtful; see the notes after them.", "values": {"neel_temperature_K": null}, "structure": {"cell": {"a": 3.361, "b": 3.92, "c": 15.596}, "sites": [["Sr", "1a", 0, 0, 0], ["Sr", "2q", 0, 0, 0.2528], ["Ca", "1c", 0, 0, 0.5], ["Cu", "2t", 0.5, 0.5, 0.1259], ["Cu", "2t", 0.5, 0.5, 0.3778], ["O", "1f", 0.5, 0.5, 0], ["O", "1h", 0.5, 0.5, 0.5], ["O", "2s", 0.5, 0, 0.1264], ["O", "2s", 0.5, 0, 0.3818], ["O", "2t", 0.5, 0.5, 0.2521]], "relaxed_in": "r²SCAN+U (U = 3 eV on Cu)", "starting_structure": "a calculated one from the Materials Project"}, "ground_state": {"method": "r²SCAN+U", "program": "dft", "energy_above_hull_meV_per_atom": 25, "magnetic_order": "antiferromagnetic"}, "notes_on_the_results": {"notes": ["Since this calculation closes the gap, none of the figures below is given as a value.", "In this calculation it is a metal, although the ground state has a gap, so what follows are a metal's couplings and may be far from the insulator's. Its spins are Cu1 0.45 and Cu2 0.43 μB, with what they induce around them.", "The chief couplings in meV, each with the first atom's number of such neighbours and how their spins lie: Cu1–Cu1 −0.09 (1 at 3.36 Å, opposed), +0.01 (1 at 3.36 Å, opposed), −15.2 (3 at 3.92 Å, opposed), +5.8 (2 at 5.55 Å, parallel); Cu2–Cu2 −0.08 (1 at 3.36 Å, opposed), +0.01 (1 at 3.36 Å, opposed), −13.4 (1 at 3.81 Å, opposed), −14.3 (2 at 3.92 Å, opposed), +6.6 (2 at 5.47 Å, parallel); Cu1–Cu2 −29.6 (0.5 at 3.93 Å, parallel), −16.1 (0.5 at 3.93 Å, opposed). They are chosen by strength, number and nearness, and the strongest left out is Cu2–Cu2 −9.8 (1 at 7.84 Å, parallel), −3.9 (1 at 7.84 Å, parallel).", "All of one atom's couplings add up to: Cu1 +51.1, Cu2 +48.3 meV. In such a sum each counts as positive where it favours this order. The model fades them out between 7 and 14 Å, and each sum is of the faded ones, though the chief couplings are given whole. Pairs that the crystal's symmetry relates have different couplings in this order, which no Heisenberg model on a rigid lattice would give. The couplings are therefore averaged, and then add up to: Cu1 +47.6, Cu2 +44.8 meV. In the model, parallel spins lie 56 meV per spin above this order, with the structure held.", "Cooled in UppASD, the model ends in a spiral or canted state, 11 meV per spin below this order. That gain is 32.3% of the cooled state's energy. In that state the Cu1–Cu2 pairs at 3.93 Å that are parallel in this order have a mean cosine of −1.00, and the Cu1–Cu2 pairs at 8.77 Å that are parallel in this order have a mean cosine of −0.66. That is for the averaged couplings. With those that were calculated, a small turn lowers this order's energy markedly, so a canted state or another order may lie lower.", "In a classical Monte Carlo (UppASD) the cooled state orders at 64 K, against 264 K in mean field. That state isn't the collinear order that was calculated. Couplings from small turns may not hold so far from the calculated order, so they suggest only that turning some spins would lower it. In one direction its order has next to no stiffness, since its layers or chains are hardly coupled or since couplings cancel, and a lone layer or chain of such spins never quite orders. So the Monte Carlo's figure is only an estimate: the temperature at which the order spreads across the finite sample that was simulated, or across one of its layers. Whether and where the real crystal orders would depend on its anisotropy and on quantum fluctuations, which are left out. The Curie–Weiss temperature is −257 K."]}, "run_times": {"this_property": ["r²SCAN single point (32 atoms, 40 k-points, spin-polarised, light settings): 49 s on 16 vCPUs (AMD EPYC).", "r²SCAN single point with exchange couplings (32 atoms, 297 k-points, spin-polarised): 3.1 h on 32 vCPUs (AMD EPYC).", "UppASD, classical Heisenberg Monte Carlo temperature scan with the model's ground state (8 spins and 852 couplings per cell, supercells of some thousands of spins): 2.8 min on 16 vCPUs (AMD EPYC).", "Together these used 99 vCPU-hours."]}}